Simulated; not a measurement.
{"formula": "TaSb3O8", "space_group": "Pc", "property": "band gap under pressure", "method": {"name": "r²SCAN, from cells of slightly less and more volume with the shape and atoms relaxed, at 0 K", "program": "dft", "known_error": "In our tests of r²SCAN on nine mostly stiff crystals without moments, the gap's dE/d ln V was on average 1.0 eV from the measured one and its dE/dP 7 meV per GPa, though a soft crystal's error per GPa can be many times that."}, "notes": ["The slopes leave out spin–orbit coupling, which can change them.", "The remaining notes are on the crystal's structure and ground state.", "The gap in r²SCAN is typically 20 to 30% too narrow, by our tests."], "caution": "Some of these results are doubtful; see the notes after them.", "values": {"gap_slope_with_pressure_meV_per_GPa": null, "gap_slope_with_log_volume_eV": null, "least_direct_gap_slope_with_log_volume_eV": -0.53, "hydrostatic_bulk_modulus_GPa": 91.1}, "structure": {"cell": {"a": 4.896, "b": 5.506, "c": 12.825, "beta": 112.31}, "sites": [["Ta", "2a", 0, 0.1194, 0], ["Sb", "2a", 0.2938, 0.2239, 0.7512], ["Sb", "2a", 0.5074, 0.381, 0.5032], ["Sb", "2a", 0.7044, 0.2715, 0.2521], ["O", "2a", 0.1712, 0.3921, 0.9554], ["O", "2a", 0.2373, 0.1096, 0.4521], ["O", "2a", 0.3241, 0.0977, 0.1602], ["O", "2a", 0.4965, 0.4011, 0.6617], ["O", "2a", 0.5094, 0.4302, 0.3482], ["O", "2a", 0.6852, 0.0706, 0.8498], ["O", "2a", 0.7634, 0.3321, 0.0568], ["O", "2a", 0.8492, 0.1673, 0.5596]], "relaxed_in": "r²SCAN", "starting_structure": "a calculated one from the Materials Project"}, "ground_state": {"method": "r²SCAN", "program": "dft", "energy_above_hull_meV_per_atom": 0, "band_gap_eV": 2.8, "band_gap_with_spin_orbit_eV": 2.79, "magnetic_order": "none"}, "notes_on_the_results": {"notes": ["With 2% less and more volume (steps of 0.02 in ln V), and the shape and atoms relaxed, the pressure changes by +1.92 and −1.73 GPa, which is a bulk modulus of 91.1 GPa. Each 1% of volume changes a by 0.39%, b by 0.29% and c by 0.34%, and the angles too.", "The r²SCAN gap changes by +7 meV when squeezed and by −20 meV when stretched. Those make no single slope. The squeezed side alone gives a dE/d ln V of −0.34 eV and the stretched side −0.98, and neither counts as a result.", "The least direct gap changes by +8 meV when squeezed and by −13 meV when stretched, so its dE/d ln V is −0.53 eV and its dE/dP is 5.8 meV per GPa. The two sides differ, so that slope is rough.", "A slope of under 1 eV in the volume is within the method's error, so even its sign is unsure.", "The remaining notes are on the crystal's structure and ground state.", "An estimate puts this formula's other structure higher. It rests on a stored DFT result in the DFT code's r²SCAN+D4, shifted by a fit to the scale of the DFT code's r²SCAN. Only the shift depends on a structure that a learned potential relaxed."]}, "run_times": {"this_property": ["r²SCAN relaxation in a fixed cell, 7 runs (24 atoms, 120 k-points): from 22 s (1 step) to 68 s (6 steps) on 16 vCPUs (AMD EPYC), summing to 5.8 min.", "r²SCAN single point with band energies, 3 runs (24 atoms, 32 k-points): from 12 s to 18 s (both of those: bands at 42 k-points) on 16 vCPUs (AMD EPYC), summing to 45 s.", "Together these used 1.8 vCPU-hours."]}}